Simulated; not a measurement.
{"formula": "EuF2", "space_group": "Fm-3m", "property": "permittivity and refractive index", "units": {}, "notes": ["The starting structure is a measured one from the Crystallography Open Database, with 3 atoms in the primitive cell.", "Each ground state has the lowest of a few collinear magnetic orders, which needn't be the real crystal's.", "A method without structure_from relaxed the crystal itself. Its time sums all of its runs on this crystal, with any search of magnetic orders. A method with structure_from starts from that ground state, whose runs its time leaves out, and so does one with relaxed_again_from, which then relaxes the crystal by its own method. Runs on elements and free atoms, which many crystals share, are mostly left out too. Machines differ, so like runs' times can differ severalfold. K-points are counted before symmetry."], "calculated": {"functionals with a Hubbard U": [{"method": "PBEsol+U", "program": "our DFT code", "relaxed_again_from": "r²SCAN", "calculation": "the dielectric response", "magnetic_order_of_its_ground_state": "ferromagnetic, undecided", "qualified_as": {"static permittivity": "on the crystal relaxed again in that, with a U of 8.8 eV on Eu", "electronic permittivity": "on the crystal relaxed again in that, with a U of 8.8 eV on Eu", "refractive index": "of the electrons alone, at long wavelengths, on the crystal relaxed again in that, with a U of 8.8 eV on Eu", "birefringence": "of the electrons alone, at long wavelengths, on the crystal relaxed again in that, with a U of 8.8 eV on Eu; in size"}, "notes": ["The ground state's runs didn't search the filling of the open d or f shell, so a state of lower energy, perhaps with a gap, may have been missed."], "values": {"static permittivity": 8.55, "electronic permittivity": 2.53, "refractive index": 1.59, "birefringence": 0.0}, "vCPU_hours": 0.04, "longest_run": "Our DFT code, PBEsol+U DFPT Γ-point phonons, permittivity and Born charges with their ground state (3 atoms, 6×6×6 k-mesh, spin-polarised): 16 s on 4 vCPUs (Intel Xeon)", "notes_on_the_results": {"notes": ["The U on europium was fitted here to EuO's measured band gap, on which the electrons' permittivity depends, though not to any measured permittivity."]}}, {"method": "PBEsol+U", "program": "VASP 6.6.1", "relaxed_again_from": "r²SCAN", "calculation": "the dielectric response", "magnetic_order_of_its_ground_state": "ferromagnetic, undecided", "qualified_as": {"static permittivity": "on the crystal relaxed again in that", "electronic permittivity": "on the crystal relaxed again in that", "refractive index": "of the electrons alone, at long wavelengths, on the crystal relaxed again in that", "birefringence": "of the electrons alone, at long wavelengths, on the crystal relaxed again in that; in size"}, "notes": ["VASP calculated the response to a field by perturbation theory, and the vibrations at Γ from displacements in PBEsol+U, for the crystal as our DFT code relaxed it, in its magnetic order.", "The ground state's runs didn't search the filling of the open d or f shell, so a state of lower energy, perhaps with a gap, may have been missed."], "values": {"static permittivity": 8.31, "electronic permittivity": 2.5, "refractive index": 1.58, "birefringence": 0.0}, "notes_on_the_results": {"notes": ["The U on europium was fitted here to EuO's measured band gap, on which the electrons' permittivity depends, though not to any measured permittivity."]}}], "hybrid functionals": [{"method": "B3LYP", "program": "our DFT code", "structure_from": "B3LYP", "calculation": "the dielectric response", "magnetic_order_of_its_ground_state": "antiferromagnetic, undecided", "qualified_as": {"refractive index": "of the electrons alone, at long wavelengths", "birefringence": "of the electrons alone, at long wavelengths; in size"}, "values": {"static permittivity": 8.95, "electronic permittivity": 2.4, "refractive index": 1.55, "birefringence": 0.0}, "vCPU_hours": 2.7, "longest_run": "Our DFT code, B3LYP DFPT Γ-point phonons with their ground state (6 atoms, 108 k-points, spin-polarised): 3.5 min on 32 vCPUs (AMD EPYC)"}, {"method": "HSEsol", "program": "our DFT code", "structure_from": "HSEsol", "calculation": "the dielectric response", "magnetic_order_of_its_ground_state": "antiferromagnetic, undecided", "qualified_as": {"refractive index": "of the electrons alone, at long wavelengths", "birefringence": "of the electrons alone, at long wavelengths; in size"}, "values": {"static permittivity": 8.45, "electronic permittivity": 2.48, "refractive index": 1.58, "birefringence": 0.0}, "vCPU_hours": 7.0, "longest_run": "Our DFT code, HSEsol DFPT permittivity and Born charges with their ground state (6 atoms, 96 k-points, 384-point k-mesh for the field's response in a reduced basis, 18-point k-mesh for the exact exchange in that response, spin-polarised): 14 min on 16 vCPUs (AMD EPYC)"}]}, "without_a_value": [{"methods": ["the dielectric response, on HSE06 in our DFT code", "the dielectric response, on HSE06+D3 in our DFT code", "the dielectric response, on PBE0 in our DFT code"], "why": "It gave no result. The electrons, or their response, did not reach self-consistency."}, {"methods": ["the dielectric response, on r²SCANh in our DFT code"], "why": "It ran, and gave no value of this that we count. Its report says: A magnet's response isn't set up here in r²SCANh, and r²SCAN gave no gap of 0.3 eV or more."}, {"methods": ["the dielectric response, on r²SCAN0 in our DFT code"], "why": "It ran, and gave no value of this that we count. Its report says: A magnet's response isn't set up here in r²SCAN0, and r²SCAN gave no gap of 0.3 eV or more."}, {"methods": ["the dielectric response, on LDA in our DFT code"], "why": "Our set-up doesn't run it: A permittivity needs an insulator, and this crystal has no gap, or almost none. That goes by its ground state in LDA, and not by the real crystal."}, {"methods": ["the dielectric response, on PBEsol in our DFT code"], "why": "Our set-up doesn't run it: A permittivity needs an insulator, and this crystal has no gap, or almost none. That goes by its ground state in PBEsol, and not by the real crystal."}, {"methods": ["the dielectric response, on RPBE in our DFT code"], "why": "It ran, and gave no value of this that we count. Its report says: This tool's values are printed only as calculated, and are too unsure to count as results. In RPBE the gap is only 0.06 eV, which is under the limit that we set for relying on the response to a field."}, {"methods": ["the dielectric response, on revPBE in our DFT code"], "why": "Our set-up doesn't run it: A permittivity needs an insulator, and this crystal has no gap, or almost none. That goes by its ground state in revPBE, and not by the real crystal."}, {"methods": ["the dielectric response, on BLYP in our DFT code"], "why": "Our set-up doesn't run it: A permittivity needs an insulator, and this crystal has no gap, or almost none. That goes by its ground state in BLYP, and not by the real crystal."}, {"methods": ["the dielectric response, on revPBE+D3 in our DFT code"], "why": "Our set-up doesn't run it: A permittivity needs an insulator, and this crystal has no gap, or almost none. That goes by its ground state in revPBE+D3, and not by the real crystal."}, {"methods": ["the dielectric response, on r²SCAN+rVV10 in our DFT code"], "why": "Our set-up doesn't run it: A permittivity needs an insulator, and this crystal has no gap, or almost none. That goes by its ground state in r²SCAN+rVV10, and not by the real crystal."}, {"methods": ["the dielectric response, on r²SCAN+D3 in our DFT code"], "why": "It ran, and gave no value of this that we count. Its report says: In r²SCAN+D3 the gap is under 0.3 eV."}, {"methods": ["the dielectric response, on r²SCAN+D4 in our DFT code"], "why": "It ran, and gave no value of this that we count. Its report says: In r²SCAN+D4 the gap is under 0.3 eV."}, {"methods": ["the dielectric response, on PBE in our DFT code"], "why": "Our set-up doesn't run it: A permittivity needs an insulator, and this crystal has no gap, or almost none. That goes by its ground state in PBE, and not by the real crystal."}, {"methods": ["the dielectric response, on PBE+D3 in our DFT code"], "why": "Our set-up doesn't run it: A permittivity needs an insulator, and this crystal has no gap, or almost none. That goes by its ground state in PBE+D3, and not by the real crystal."}]}